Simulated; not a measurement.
{"step": "Ni(tmeda)Cl2* → Ni(CH3N(CH2)CH2CH2N(CH3)CH3)Cl2* + H*", "abbreviations": {"tmeda": "tetramethylethylenediamine, C6H16N2"}, "face": "Ni₂Al₃(10-11)", "about": "Part of a network of reactions for the thermal atomic layer deposition of Ni2Al3 on itself. The slab was cut from the crystal at rev-vdW-DF2's lattice (a = 4.023, c = 4.895 Å), and is 8.5 Å thick, with its lowest 56% of atoms held and Al outermost. In rev-vdW-DF2 it had the lowest surface energy of 27 endings of 9 low-index faces that aren't polar, each in its smallest cell, at chemical potentials midway between those of the film's equilibria with its two neighbouring solids. In rev-vdW-DF2's tests of this slab with Cl, CO and an adatom, a finer k-mesh than the energies' moved an energy of adsorption by up to 0.01 eV (0.9%), a wider cell (where the site was the same) by 0.01 eV (0.9%), and more held layers by 0.04 eV (2.9%), where the percentages are of those energies' mean size.", "method": "Plane-wave PAW DFT in our DFT code. rev-vdW-DF2 made the structures and vibrations, from starts that learned potentials proposed, and r²SCAN+rVV10, optB88-vdW and RPBE are single points on those structures. optB88-vdW is close kin to rev-vdW-DF2, so their agreement shows little, and RPBE has no dispersion, so it binds large fragments too weakly. A star marks what is adsorbed. Each fragment is alone in its cell on a clean face, where a film that grows is crowded and rough. Energies are electronic, with no zero-point energy unless they say so. The slab is Al96Ni48, with its lowest 80 atoms held, in a cell of 1.93 nm² by 27.5 Å, with a dipole correction. Its k-mesh is 2×2 shifted for structures and 3×3 for energies, which are extrapolated from a Gaussian smearing of 0.2 eV. Each energy had a search for lower electronic states. rev-vdW-DF2's also tested for a magnet, and the other methods have spin only where it found one. Wavenumbers are with the slab held still, so by the reduced mass the stretch of a bond to one of its atoms is too low, by up to about half where that atom is much the lighter. Reactants and products are each at their lowest found, and apart, from runs that aren't among those timed here. For a metal complex that any cycle doses, a whole silane, H2, O2, O3 and N2O, that is only among the forms in which it lands from the gas. Free molecules and solids were relaxed in rev-vdW-DF2 too, in cells and meshes of their own, and each method has one cutoff for them and the slab. Atoms count as bonded within 1.22 times the sum of their covalent radii plus 0.1 Å, and hollows of different stacking aren't told apart.", "search": "The learned potential PET-MAD began 18 scans and 40 guesses with the bonds half made, and refined the lowest, which it also tried at 24 other places. Another learned potential climbed from 32 copies of the lowest tops. DFT tried 1 of the lowest paths, and a lower one may exist. Moves between sites and conformers are taken to be faster than the step. One calculator jumped between all these structures, which is the likely cause of any warning on its trajectory's energy.", "known_errors": ["Against 15 barriers of small molecules on Ru, Rh, Ir and NiAl, derived from measurements (three are those of functionals that match molecular beams, one of them RPBE), the mean absolute error was 0.41 eV (46% of the mean size) in rev-vdW-DF2, 0.50 (55%) in r²SCAN+rVV10, 0.35 (39%) in optB88-vdW and 0.16 (18%) in RPBE. On average rev-vdW-DF2 put the 7 from the gas 0.56 eV (77%) too low, the 5 splittings on the surface 0.29 eV (31%) too low and the 3 recombinations 0.28 eV (22%) too high. In rev-vdW-DF2, 29 differences between them of over 0.2 eV (0.87 on average) were 58% off, and 86% had the right sign. So rev-vdW-DF2 missed our pass mark (0.2 eV and 25%, with differences under 50% off and 85% right in sign). RPBE met it. Trends between faces are barely tested. No measured case had a halogen, a precursor or a large ligand, or was on Mo or a silicide.", "In all 26 whole reactions that were checked against tabulated enthalpies (of metal halides, carbonyls and RuO₄), all four methods put the way from the gaseous precursor to the film too far uphill, by a mean 1.6 to 1.9 eV a molecule (47% to 57% of the mean size). Their spread doesn't show this error, and how it's shared among the steps is unknown.", "A random 162 steps were searched again on PET-MAD alone, about three times as hard and from another seed. In rev-vdW-DF2 its top was over 0.1 eV lower (about 14% of a typical barrier) in 24, and that much higher in 11. Only 10 of the lower ones were converged saddles that lead to the products, and those were at most 0.5 eV lower.", "As a test of the program alone, VASP made r²SCAN+rVV10 single points on the same structures for 1099 steps of smaller fragments without spin. Its barriers differed from our DFT code's by a mean 0.004 eV (0.6% of their mean size), and by at most 0.03."], "outcome": "The top is a saddle that was converged on DFT's forces, with a negative curvature along its mode. DFT relaxations from its two sides gave the structures before and after it. Those could stop at 0.05 eV/Å, so either may be a shelf and no true minimum.", "top_above_the_reactants_eV": {"rev-vdW-DF2": 1.35, "r²SCAN+rVV10": 1.41, "optB88-vdW": 1.4, "RPBE": 1.49, "range": "0.14 eV, 10% of their mean size (0.06 eV without RPBE)"}, "top_above_the_free_molecule_eV": {"rev-vdW-DF2": -3.56, "r²SCAN+rVV10": -3.06, "optB88-vdW": -3.63, "RPBE": -1.6, "range": "2.03 eV, 69% of their mean size (0.57 eV without RPBE)", "signs": "agree"}, "reaction_energy_eV": {"rev-vdW-DF2": -0.25, "r²SCAN+rVV10": -0.28, "optB88-vdW": -0.32, "RPBE": -0.16, "range": "0.16 eV, 63% of their mean size (0.07 eV without RPBE)", "signs": "agree"}, "rates": {"about": "By transition-state theory, at kT/h over the highest in free energy of the top and the two sides, with no tunnelling, diffusion or count of equivalent paths. Where two fragments meet, a constant is per site, and is to be multiplied by both coverages. The adsorbate's atoms vibrate harmonically on a rigid slab, with imaginary modes and those under 50 cm⁻¹ raised to that, which understates the entropy of what is loosely bound.", "°C": [200, 300, 400], "forward": {"rev-vdW-DF2_zero_point_change_to_the_top_eV": -0.21, "rev-vdW-DF2_prefactor_over_the_top_at_300_°C_per_s": "2.8e+12", "log10_rate_constant_per_s": {"rev-vdW-DF2": [0.2, 2.4, 3.9], "r²SCAN+rVV10": [-0.4, 1.9, 3.5], "optB88-vdW": [-0.3, 2.0, 3.6], "RPBE": [-1.3, 1.2, 2.9], "range": [1.5, 1.2, 1.0], "range_without_RPBE": [0.6, 0.5, 0.4]}}, "backward": {"rev-vdW-DF2_zero_point_change_to_the_top_eV": -0.04, "rev-vdW-DF2_prefactor_over_the_top_at_300_°C_per_s": "5.7e+12", "log10_rate_constant_per_s": {"rev-vdW-DF2": [-3.9, -1.0, 1.1], "r²SCAN+rVV10": [-4.8, -1.7, 0.5], "optB88-vdW": [-5.1, -2.0, 0.2], "RPBE": [-4.4, -1.4, 0.7], "range": [1.2, 1.0, 0.9], "range_without_RPBE": [1.2, 1.0, 0.9]}}, "from_the_gas": {"about": "Of an ideal gas that is trapped at every collision, and then either leaves or takes this step, on 15 sites a nm².", "collisions_per_site_and_s_at_10_Pa": [5200.0, 4700.0, 4300.0], "log10_chance_per_collision": {"rev-vdW-DF2": [0.0, 0.0, 0.0], "r²SCAN+rVV10": [0.0, 0.0, 0.0], "optB88-vdW": [0.0, 0.0, 0.0], "RPBE": [0.0, 0.0, 0.0], "range": [0.0, 0.0, 0.0], "range_without_RPBE": [0.0, 0.0, 0.0]}}}, "in_rev-vdW-DF2": {"apart": {"Ni(tmeda)Cl2*": "Ni to 4 Al; N to 1 Al; Cl to 1 Al (×2)", "Ni(CH3N(CH2)CH2CH2N(CH3)CH3)Cl2*": "Ni to 4 Al; C to 1 Al; N to 1 Al; Cl to 1 Al (×2)", "H*": "H to 1 Al"}, "along_the_path": {"before": {"eV_against_the_top_on_the_structures_mesh": -1.35, "parting_C22–H25_Å": 1.1, "bonded": "Ni to 4 Al; N to 1 Al; Cl to 1 Al (×2)"}, "top": {"eV_against_the_top_on_the_structures_mesh": 0.0, "parting_C22–H25_Å": 1.52, "bonded": "Ni to 4 Al; N to 1 Al; C to 1 Al; H to 2 Al; Cl to 1 Al (×2)"}, "after": {"eV_against_the_top_on_the_structures_mesh": -1.45, "parting_C22–H25_Å": 3.1, "bonded": "Ni to 4 Al; N to 1 Al; C to 1 Al; H to 1 Al; Cl to 1 Al (×2)"}}, "at_the_top": {"bonds_to_the_slab_Å": {"Ni1–Al(s)": [2.36, 2.42, 2.47, 2.47], "N17–Al(s)": [2.23], "C22–Al(s)": [2.33], "H25–Al(s)": [1.86, 1.98], "Cl26–Al(s)": [2.34], "Cl27–Al(s)": [2.3]}, "own_bonds_Å": {"Ni1–N6": 2.18, "C2–N6": 1.48, "N6–C7": 1.48, "N6–C11": 1.48, "C11–C14": 1.52, "C14–N17": 1.5, "N17–C18": 1.49, "N17–C22": 1.49, "Ni1–Cl26": 2.49, "Ni1–Cl27": 2.55}, "bader_charge_e": -3.6, "bader_charges_e": {"Ni1": -1.16, "C2": 0.29, "N6": -0.92, "C7": 0.28, "C11": 0.3, "C14": 0.28, "N17": -1.09, "C18": 0.28, "C22": -0.09, "Cl26": -0.77, "Cl27": -0.78}, "work_function_eV": {"clean": 3.88, "with_it": 3.37}, "largest_move_of_a_slab_atom_Å": 0.23, "wavenumbers_cm-1": "1263i 58 66 79 91 100 114 133 146 152 161 174 180 195 214 220 228 239 244 274 290 301 322 338 362 442 449 482 499 534 622 754 799 826 858 934 976 998 1016 1049 1058 1067 1089 1112 1126 1154 1170 1211 1227 1243 1266 1297 1320 1378 1387 1389 1410 1414 1418 1424 1433 1436 1437 1440 1447 1456 2858 2883 2887 2888 2900 2906 2912 2946 2969 2974 2988 3017 3018 3056 3058", "structure_Å": "Ni1 0.00 0.00 1.55; C2 -0.58 -0.33 4.48; H3 -0.25 -1.37 4.35; H4 -1.21 -0.24 5.38; H5 0.32 0.29 4.60; N6 -1.32 0.13 3.28; C7 -1.70 1.55 3.50; H8 -0.80 2.17 3.57; H9 -2.31 1.90 2.65; H10 -2.30 1.65 4.42; C11 -2.58 -0.62 3.14; H12 -3.24 -0.39 4.00; H13 -3.09 -0.24 2.23; C14 -2.39 -2.12 3.01; H15 -2.31 -2.60 4.01; H16 -1.46 -2.34 2.46; N17 -3.51 -2.79 2.28; C18 -4.79 -2.53 2.98; H19 -5.59 -3.11 2.49; H20 -4.72 -2.84 4.04; H21 -5.05 -1.46 2.92; C22 -3.23 -4.25 2.23; H23 -4.18 -4.81 2.28; H24 -2.60 -4.57 3.08; H25 -2.04 -4.19 1.27; Cl26 1.47 1.80 2.45; Cl27 1.76 -1.66 2.37; Al(s) -0.92 -1.55 -0.06; Al(s) 1.22 1.62 0.13; Al(s) -1.41 1.08 0.00; Al(s) 1.73 -1.06 0.14; Al(s) -3.62 -2.21 0.12; Al(s) -3.18 -4.99 0.03; Al(s) -0.54 -4.24 -0.02"}}, "notes": ["Whatever has over nine atoms other than H is in a wider cell than the rest. Each energy is taken against its own cell's clean slab."], "doubts": ["Some of these results are doubtful; see the notes after them."], "notes_on_the_results": {"doubts": ["Each method takes the free molecule at its own lowest spin, with 0 unpaired electrons in rev-vdW-DF2, but 2 in r²SCAN+rVV10 and 2 in RPBE. On the surface they all began from rev-vdW-DF2's spin, so one that favours another may bind it too weakly, by up to several tenths of an eV.", "On PET-MAD the molecule broke as it landed in 26 of 112 tries, so it probably also has a faster way to split than this one."]}, "run_times": ["a search for a fragment's poses with the learned potential PET-MAD (171 atoms): 2,058 s on 16 vCPUs (Intel Xeon).", "a search for a step's saddles with the learned potential PET-MAD (171 atoms): 1,936 s on 16 vCPUs (Intel Xeon).", "rev-vdW-DF2 search for a saddle and its ends in our DFT code, with the learned potential PET-MAD choosing the steps (171 atoms): 1,687 s on 16 vCPUs (Intel Xeon).", "rev-vdW-DF2 relaxation of a slab in our DFT code (144 atoms): 128 s on 16 vCPUs (Intel Xeon).", "rev-vdW-DF2 single point on a slab in our DFT code, with a search for lower electronic states, 2 runs (144 atoms): 99 to 707 s each on 16 vCPUs (AMD EPYC, Intel Xeon).", "r²SCAN+rVV10 single point on a slab in our DFT code, with a search for lower electronic states, 2 runs (144 to 171 atoms): 380 to 444 s each on 16 vCPUs (AMD EPYC, Intel Xeon).", "optB88-vdW single point on a slab in our DFT code, with a search for lower electronic states, 2 runs (144 to 171 atoms): 102 to 182 s each on 16 vCPUs (AMD EPYC).", "RPBE single point on a slab in our DFT code, with a search for lower electronic states, 2 runs (144 to 171 atoms): 76 to 187 s each on 16 vCPUs (AMD EPYC, Intel Xeon).", "searches for saddles and their ends with a learned potential, and not DFT (171 atoms): 21 s on one shared H100.", "a run of our DFT code that needed more memory (171 atoms): 265 s on 16 vCPUs (AMD EPYC).", "rev-vdW-DF2 single point on a slab in our DFT code, with a search for lower electronic states (171 atoms): 321 s on 32 vCPUs (AMD EPYC).", "rev-vdW-DF2 force constants of an adsorbate by finite differences in our DFT code, 5 runs (171 atoms): 1,049 to 3,493 s each on 16 vCPUs (AMD EPYC, Intel Xeon)."]}